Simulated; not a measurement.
{"series": "AlH2(CH2CHCH2)* → AlH(CH2CHCH2)* + H*, on the clean faces of conductors", "what_changes": "the face", "about": "These values are gathered from the members' own records, and the series may have further members that aren't given here. A pair of members is compared in the methods that have both. The methods disagree on it if two put it in opposite orders, each by more than any stated margin, and it's otherwise too close to tell if one is within that margin. Signs are counted likewise. A percentage is null where the mean size is within the margin. Agreement between methods doesn't show that they're right.", "quantities": [{"quantity": "the reaction's energy, in eV", "methods_and_checks": ["Plane-wave PAW DFT. rev-vdW-DF2 made the structures and vibrations, from starts that learned potentials proposed, and r²SCAN+rVV10, optB88-vdW and RPBE are single points on those structures. optB88-vdW is close kin to rev-vdW-DF2, so their agreement shows little, and RPBE has no dispersion, so it binds large fragments too weakly. A star marks what is adsorbed. Each fragment is alone in its cell on a clean face, where a film that grows is crowded and rough. Energies are electronic, with no zero-point energy unless they say so. Against 9 binding energies of H, O and small molecules on Ru, Rh and Ir, derived from measurements, the mean absolute error was 0.33 eV (29% of the mean size) in rev-vdW-DF2, 0.49 (43%) in r²SCAN+rVV10, 0.33 (29%) in optB88-vdW and 0.29 (25%) in RPBE. In rev-vdW-DF2, all of them were too strong. RPBE's error is mostly that of NH₃ and two alkanes, which it binds too weakly or not at all. In rev-vdW-DF2, 7 differences between them of over 0.2 eV (0.61 on average) were 25% off, and 100% had the right sign. So rev-vdW-DF2 missed our pass mark (0.2 eV and 25%, with differences under 50% off and 85% right in sign). Trends between faces are barely tested. No measured case had a halogen, a precursor or a large ligand, or was on Mo or a compound. In all 26 whole reactions that were checked against tabulated enthalpies (of metal halides, carbonyls and RuO₄), all four methods put the way from the gaseous precursor to the film too far uphill, by a mean 1.6 to 1.9 eV a molecule (47% to 57% of the mean size). Their spread doesn't show this error, and how it's shared among the steps is unknown."], "members": [{"member": "CoAl(110)", "rev-vdW-DF2": -0.23, "r²SCAN+rVV10": -0.37, "optB88-vdW": -0.03, "RPBE": 0.25}, {"member": "IrAl(110)", "rev-vdW-DF2": -0.22, "r²SCAN+rVV10": -0.25, "optB88-vdW": -0.12, "RPBE": 0.16}, {"member": "NiAl(100)", "rev-vdW-DF2": -0.05, "r²SCAN+rVV10": 0.04, "optB88-vdW": -0.11, "RPBE": 0.01}, {"member": "NiAl(110)", "rev-vdW-DF2": -0.15, "r²SCAN+rVV10": -0.25, "optB88-vdW": -0.07, "RPBE": -0.21}, {"member": "Ni₂Al₃(10-11)", "rev-vdW-DF2": -0.23, "r²SCAN+rVV10": -0.19, "optB88-vdW": -0.28, "RPBE": -0.34}, {"member": "RhAl(110)", "rev-vdW-DF2": -0.14, "r²SCAN+rVV10": -0.13, "optB88-vdW": -0.13, "RPBE": -0.12}], "agreement": {"margin": 0.05, "all methods but RPBE": {"on_each_member's_sign": {"agree": 4, "disagree": 0, "too_close_to_tell": 2}, "on_each_pair's_order": {"agree": 2, "disagree": 7, "too_close_to_tell": 6}}, "all methods": {"on_each_member's_sign": {"agree": 3, "disagree": 2, "too_close_to_tell": 1}, "on_each_pair's_order": {"agree": 2, "disagree": 11, "too_close_to_tell": 2}}, "r²SCAN+rVV10 against rev-vdW-DF2": {"on_each_member's_sign": {"agree": 5, "disagree": 0, "too_close_to_tell": 1}, "on_each_pair's_order": {"agree": 9, "disagree": 1, "too_close_to_tell": 5}, "mean_difference": -0.0217, "mean_absolute_difference_as_percent_of_the_mean_size": 40.2, "mean_absolute_difference_in_changes_between_members_as_percent_of_their_mean_size": 129.8}, "optB88-vdW against rev-vdW-DF2": {"on_each_member's_sign": {"agree": 4, "disagree": 0, "too_close_to_tell": 2}, "on_each_pair's_order": {"agree": 3, "disagree": 2, "too_close_to_tell": 10}, "mean_difference": 0.0467, "mean_absolute_difference_as_percent_of_the_mean_size": 49.0, "mean_absolute_difference_in_changes_between_members_as_percent_of_their_mean_size": 146.8}, "RPBE against rev-vdW-DF2": {"on_each_member's_sign": {"agree": 3, "disagree": 2, "too_close_to_tell": 1}, "on_each_pair's_order": {"agree": 5, "disagree": 6, "too_close_to_tell": 4}, "mean_difference": 0.128, "mean_absolute_difference_as_percent_of_the_mean_size": 108.8, "mean_absolute_difference_in_changes_between_members_as_percent_of_their_mean_size": 347.6}}}, {"quantity": "the barrier, as the rise from the reactants to the highest of them, the top and the products, in eV", "methods_and_checks": ["Plane-wave PAW DFT. rev-vdW-DF2 made the structures and vibrations, from starts that learned potentials proposed, and r²SCAN+rVV10, optB88-vdW and RPBE are single points on those structures. optB88-vdW is close kin to rev-vdW-DF2, so their agreement shows little, and RPBE has no dispersion, so it binds large fragments too weakly. A star marks what is adsorbed. Each fragment is alone in its cell on a clean face, where a film that grows is crowded and rough. Energies are electronic, with no zero-point energy unless they say so. Against 15 barriers of small molecules on Ru, Rh, Ir and NiAl, derived from measurements (three are those of functionals that match molecular beams, one of them RPBE), the mean absolute error was 0.41 eV (46% of the mean size) in rev-vdW-DF2, 0.50 (55%) in r²SCAN+rVV10, 0.35 (39%) in optB88-vdW and 0.16 (18%) in RPBE. On average rev-vdW-DF2 put the 7 from the gas 0.56 eV (77%) too low, the 5 splittings on the surface 0.29 eV (31%) too low and the 3 recombinations 0.28 eV (22%) too high. In rev-vdW-DF2, 29 differences between them of over 0.2 eV (0.87 on average) were 58% off, and 86% had the right sign. So rev-vdW-DF2 missed our pass mark (0.2 eV and 25%, with differences under 50% off and 85% right in sign). RPBE met it. Trends between faces are barely tested. No measured case had a halogen, a precursor or a large ligand, or was on Mo or a silicide. In all 26 whole reactions that were checked against tabulated enthalpies (of metal halides, carbonyls and RuO₄), all four methods put the way from the gaseous precursor to the film too far uphill, by a mean 1.6 to 1.9 eV a molecule (47% to 57% of the mean size). Their spread doesn't show this error, and how it's shared among the steps is unknown."], "members": [{"member": "CoAl(110)", "rev-vdW-DF2": 0.01, "r²SCAN+rVV10": 0.02, "optB88-vdW": 0.02, "RPBE": 0.25}, {"member": "IrAl(110)", "note": "The Al–H distance is already 2.13 Å in the minimum before this saddle, as such a bond is stretched in the reactant too. ", "rev-vdW-DF2": 0.12, "r²SCAN+rVV10": 0.14, "optB88-vdW": 0.14, "RPBE": 0.16}, {"member": "NiAl(100)", "rev-vdW-DF2": 0.45, "r²SCAN+rVV10": 0.58, "optB88-vdW": 0.43, "RPBE": 0.49}, {"member": "NiAl(110)", "rev-vdW-DF2": 0.09, "r²SCAN+rVV10": 0.03, "optB88-vdW": 0.15, "RPBE": 0.03}, {"member": "Ni₂Al₃(10-11)", "rev-vdW-DF2": 0.57, "r²SCAN+rVV10": 0.71, "optB88-vdW": 0.53, "RPBE": 0.56}, {"member": "RhAl(110)", "rev-vdW-DF2": 0.02, "r²SCAN+rVV10": 0.03, "optB88-vdW": 0.02, "RPBE": 0.03}], "agreement": {"margin": 0.05, "all methods but RPBE": {"on_each_member's_sign": {"agree": 3, "disagree": 0, "too_close_to_tell": 3}, "on_each_pair's_order": {"agree": 11, "disagree": 0, "too_close_to_tell": 4}}, "all methods": {"on_each_member's_sign": {"agree": 3, "disagree": 0, "too_close_to_tell": 3}, "on_each_pair's_order": {"agree": 10, "disagree": 2, "too_close_to_tell": 3}}, "r²SCAN+rVV10 against rev-vdW-DF2": {"on_each_member's_sign": {"agree": 3, "disagree": 0, "too_close_to_tell": 3}, "on_each_pair's_order": {"agree": 11, "disagree": 0, "too_close_to_tell": 4}, "mean_difference": 0.0417, "mean_absolute_difference_as_percent_of_the_mean_size": 29.4, "mean_absolute_difference_in_changes_between_members_as_percent_of_their_mean_size": 33.3}, "optB88-vdW against rev-vdW-DF2": {"on_each_member's_sign": {"agree": 4, "disagree": 0, "too_close_to_tell": 2}, "on_each_pair's_order": {"agree": 13, "disagree": 0, "too_close_to_tell": 2}, "mean_difference": 0.005, "mean_absolute_difference_as_percent_of_the_mean_size": 11.9, "mean_absolute_difference_in_changes_between_members_as_percent_of_their_mean_size": 15.3}, "RPBE against rev-vdW-DF2": {"on_each_member's_sign": {"agree": 3, "disagree": 0, "too_close_to_tell": 3}, "on_each_pair's_order": {"agree": 10, "disagree": 2, "too_close_to_tell": 3}, "mean_difference": 0.0433, "mean_absolute_difference_as_percent_of_the_mean_size": 31.7, "mean_absolute_difference_in_changes_between_members_as_percent_of_their_mean_size": 40.8}}}]}